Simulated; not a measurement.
{"formula": "SrPu2O8", "space_group": "C2/m", "property": "magnetic ground state among collinear orders", "method": {"name": "r²SCAN", "program": "dft", "known_error": "On compounds of Ce, Yb and the actinides in our tests, it told rightly whether a magnet has a net moment or is an antiferromagnet in 29 of 41, and gave moments to 30 of 43 that have no magnetic order."}, "notes": ["The moments are spins alone, and a site's is that within a sphere whose radius is about 0.4 of its atom's shortest bond.", "A label such as O1 counts that element's sites, in the structure's order.", "The values with spin–orbit coupling rest on a further run, with no atom moved and the spins started along c. All the others leave it out. A small change in an actinide's spin doesn't show that the coupling matters little.", "A partly filled 5f shell has several states in r²SCAN, and a calculation can end in one that is up to 0.1 eV per atom above the lowest, with another gap and another ranking of the magnetic orders.", "The moments on plutonium are the spins alone, without the orbital moment, which opposes the spin and is usually as large or larger. The real moments on plutonium, and their order, may be quite different, or they may vanish.", "r²SCAN puts the filled 5f levels of plutonium too high and the empty ones too low, so the real gap may be much wider than r²SCAN's, as it was by 1.5 to 2 eV in our tests of three dioxides.", "With spin–orbit coupling a gap in r²SCAN is usually too narrow, so it needn't be nearer the real one than the gap without."], "caution": "Some of these results are doubtful; see the notes after them.", "structure": {"cell": {"a": 10.104, "b": 6.799, "c": 5.593, "beta": 102.24}, "sites": [["Sr", "2a", 0, 0, 0], ["Pu", "4i", 0.2765, 0, 0.5288], ["O", "4i", 0.181, 0, 0.7631], ["O", "4i", 0.3753, 0, 0.3035], ["O", "8j", 0.1457, 0.2103, 0.3318]], "relaxed_in": "r²SCAN", "starting_structure": "a calculated one from the Alexandria database"}, "values": {"magnetic_order": "antiferromagnetic", "kind_of_order_is_decided_in_this_method": true, "net_moment_μB_per_formula_unit": 0.0, "site_moments_μB": {"Pu": [0.94, -0.94], "O1": [0.04, -0.04], "O2": [0.05, -0.05], "O3": [0.03, -0.03]}, "with_spin_orbit": {"sizes_of_spin_moments_μB": {"Pu": 0.88}}, "without_it_on_the_same_k_points": {"sizes_of_spin_moments_μB": {"Pu": 0.94}}, "list_of_orders": [{"order": "spins opposed in all of the Pu–Pu pairs at 3.45 Å, none at 4.59 Å and all at 5.59 Å", "energy_meV_per_magnetic_atom": -6.3}, {"order": "spins opposed in all of the Pu–Pu pairs at 3.45 Å, none at 4.59 Å and none at 5.59 Å", "energy_meV_per_magnetic_atom": -6.3}, {"order": "the ground state's order (spins opposed in all of the Pu–Pu pairs at 3.45 Å, all at 4.59 Å and none at 5.59 Å)", "energy_meV_per_magnetic_atom": -6.2}, {"order": "spins opposed in all of the Pu–Pu pairs at 3.45 Å, all at 4.59 Å and all at 5.59 Å", "energy_meV_per_magnetic_atom": -6.1}, {"order": "parallel spins", "energy_meV_per_magnetic_atom": 0}]}, "ground_state": {"method": "r²SCAN", "program": "dft", "energy_above_hull_meV_per_atom": 157}, "notes_on_the_results": {"notes": ["By their coarse meshes of k-points, the list's energies can be several meV off.", "Spins are opposed in all of the Pu–Pu pairs at 3.45 Å and in all at 4.59 Å. The spins form alternating (110) layers, 2.5 to 3.1 Å apart.", "This is the lowest state found from 13 collinear starts. The list's distances and energies, per Pu, are from rougher runs with fewer k-points, on the structure relaxed from parallel spins. With the full k-points, and relaxed only where that promised a gain, this state lies 6.2 meV per Pu below parallel spins. Relaxing this order promised next to no gain, so its structure is the one to which the parallel start relaxed. The order that is lowest in the list has no final run to set against this one, so the pattern of the opposed spins is in doubt. The list leaves out further states, from −2.7 up."]}}